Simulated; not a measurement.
{"formula": "LiPuS2", "space_group": "R-3m", "property": "refractive index and optical absorption", "method": {"name": "r²SCAN by independent particles, moved to HSE06's gap, without excitons, local fields, phonons or spin–orbit coupling", "program": "dft", "known_error": "We have no test on magnets, and in our tests on 54 other crystals with direct gaps over 1.2 eV, it missed the refractive index measured below the gap by 3% on average."}, "notes": ["Spin–orbit coupling, which is left out, splits a partly filled f shell, and may change the gap and this spectrum markedly.", "The onsets share the error of HSE06's gap. We have no test on such magnets, and in our tests on four magnetic dioxides of actinides HSE06 missed the measured gap by 0.3 eV on average.", "Coordinates of k are in the reciprocal axes of the conventional cell.", "The remaining notes are on the crystal's structure and ground state.", "A partly filled 5f shell has several states in r²SCAN, and a calculation can end in one that is up to 0.1 eV per atom above the lowest, with another gap and another ranking of the magnetic orders.", "r²SCAN puts the filled 5f levels of plutonium too high and the empty ones too low, so the real gap may be much wider than r²SCAN's.", "r²SCAN can choose the wrong magnetic order, or give one to a crystal that really has none."], "caution": "Some of these results are doubtful; see the notes after them.", "values": {"refractive_index_at_long_wavelengths": 2.49, "electronic_permittivity": 6.22, "refractive_index_at_589_nm": 3.01, "refractive_index_at_589_nm_by_polarisation": {"across c": 3.23, "along c": 2.51}, "birefringence_at_long_wavelengths": 0.354, "birefringence_at_589_nm": 0.799, "abbe_number": null, "onset_of_direct_absorption_at_1_per_μm_eV": 2.13, "onset_above_band_gap_eV": 0.79, "onset_of_direct_absorption_at_10_per_μm_eV": 2.33, "direct_absorption_at_589_nm_per_μm": 0.38, "efficiency_of_an_ideal_solar_cell_0.5_μm_thick_by_direct_absorption_percent": 11.3}, "structure": {"cell": {"a": 4.024, "c": 18.442}, "sites": [["Li", "3a", 0, 0, 0], ["Pu", "3b", 0, 0, 0.5], ["S", "6c", 0, 0, 0.2508]], "relaxed_in": "r²SCAN", "starting_structure": "a calculated one from the Alexandria database"}, "ground_state": {"method": "r²SCAN", "program": "dft", "energy_above_hull_meV_per_atom": 14, "magnetic_order": "ferromagnetic", "kind_of_order_is_decided_in_this_method": false}, "notes_on_the_results": {"notes": ["Every transition is moved up by 1.40 eV, which makes the least direct gap 2.08 eV, as in HSE06. The band gap in HSE06 is 1.34 eV, and without phonons nothing is absorbed between the two.", "The transition across r²SCAN's least direct gap, at the zone-boundary point k = (0.5, 0, 0.5), is forbidden or nearly so: its Kane energy 2|p|²/m is under 0.01 eV. No transition at that point up to 3.0 eV higher has a mean Kane energy of 1 eV.", "Some polarisation reaches 1 per μm at 2.12 eV, and at 2.22 eV all of them do, a spread of 0.10 eV. By axis, it is first reached at 2.12 eV across c and 2.21 eV along c.", "Up to 9 eV, the mean ε₂, smoothed by 0.1 eV, has peaks of 4.4 at 2.5 eV, 3.7 at 3.8 eV, 3.0 at 4.6 eV and 6.8 at 5.8 eV.", "Light of 589 nm lies above the direct gap, so the index there is the real part of a complex one, which we haven't tested and which can change fast with the wavelength. The mean index doesn't rise from 656 nm to 486, where it is 2.77 and 2.70, so it has no Abbe number.", "Sunlight (AM1.5G) offers 35.0 mA/cm² above the band gap of 1.34 eV, of which a film 500 nm thick on a mirror, with no reflection at its front, absorbs 12.1 by direct transitions. With only the radiative loss of a perfect absorber with that gap, a film's efficiency would be 11.3%. With so indirect a gap a real film also absorbs with a phonon's help, as silicon does, and could be far more efficient. That is as uncertain as the absorption near the edge.", "The shift exceeds the gap that it corrects, so the strength of the absorption near the edge is uncertain. Where that absorption is strong, the index is uncertain too, even at long wavelengths. In a magnet one shift for all transitions is crude, and those within an ion's own shell, which colour many such crystals, are missing. Its magnetic order, with its orbitals, has less symmetry than the given structure, and so adds to any difference between polarisations. Domains, or warmth, would average that part out. With Pu, spin–orbit coupling could lower the edge by anything from almost nothing to about 1.2 eV, and no value from this spectrum is corrected for that. If p, d or f levels of Pu form a band edge, spin–orbit coupling mixes them, which can brighten a weak or forbidden transition, though not one that parity forbids, and can shrink the spread between polarisations. r²SCAN misplaces the f levels of Pu, so the transitions from or to them are unreliable.", "The order of its spins splits polarisations that the given structure makes alike, so the spread of the onsets is unsure, and the birefringence may owe something to that order.", "The remaining notes are on the crystal's structure and ground state.", "The ground state's moments on plutonium are the spins alone, without the orbital moments that spin–orbit coupling brings. The real moments on plutonium, and their order, may be quite different, or they may vanish.", "The gap depends on the magnetic order: on the k-points of the final runs in r²SCAN, an order with opposed spins at +7.2 meV per Pu has a gap about 0.6 eV wider than the given order's.", "A distortion to a lower symmetry strains the crystal by up to 0.6%, which is averaged out in the structure that is given."]}, "run_times": {"this_property": ["HSE06 single point with band energies, 2 runs (4 atoms, 75 k-points, bands at 8 k-points, spin-polarised): 76 s to 2.2 min each on 16 vCPUs (Intel Xeon).", "PBEsol+U single point, 2 runs (4 atoms, 30 k-points, spin-polarised): 4 to 6 s each on 4 vCPUs (Intel Xeon).", "PBEsol+U search for the lowest filling of the orbitals (4 atoms, 30 k-points, spin-polarised, light settings): 10 s on 4 vCPUs (Intel Xeon).", "r²SCAN single point with independent-particle optics, 2 runs (4 atoms, 405 k-points, spin-polarised): 73 s (1 k-point for the optics, 19 empty bands) and 5.5 min (30 empty bands, k·p interpolation between the k-points) on 4 vCPUs (Intel Xeon).", "Together these used 84 vCPU-minutes."]}}